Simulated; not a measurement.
{"formula": "Sc5CoAu4", "space_group": "P4/mmm", "property": "orbital make-up of the electronic states", "method": {"name": "r²SCAN, with Löwdin's projections of the states", "program": "our DFT code", "known_error": "In our tests on 61 crystals, our DFT code and VASP agreed within 0.05 eV on a centre and 1 point on a share nine times in ten, but another choice of orbitals often changes a share by 10 to 60% of itself, and typically moves a centre by 0.1 eV, or by 0.3 for an early metal's d and 0.7 for a metal's p."}, "notes": ["Our DFT code projects the states on free atoms' orbitals, made orthogonal by Löwdin's method, and our own script averages over energy, so counts and shares are approximate.", "A shell's centre is the mean energy of the middle 80% of its filled states, over all its element's atoms, and its marks are the means around their 10% and 90% points. Its count includes its share of the bonds, so a formally empty shell has one too.", "Energies are from the Fermi level, and states are counted down to −12 eV, or −17 for Sc 3d. A shell may have gaps between its marks, so its centre is a mean and needn't be a level. Weight in a distant band can pull a mark far out, and the centre too.", "Densities of states are of both spins, and are converged to about 5%, except beside narrow peaks and in dips. Those at the Fermi level are averaged over about 0.1 eV, so beside a steep edge they take in its tail.", "The rest of the states lies in shells that aren't named, such as most elements' outer s, or in no orbital, as between the atoms. Most metals' empty p shells aren't projected on, so their neighbours' counts and shares take in part of that weight.", "The d shell of Sc is wide enough to take in part of the neighbours' states, so its weight in the filled states and at the Fermi level can be too high.", "These states are calculated without spin–orbit coupling, which would split Au 5d.", "The remaining notes are on the crystal's structure and ground state.", "r²SCAN puts the magnetic metals Cr, Fe and Co too low in energy beside many of their compounds, so one that has been made can seem unstable, most of all where that element is among its competing phases.", "r²SCAN can give a metal moments that are too large, or that the real one lacks, and can choose the wrong order."], "values": {"filled_shells": {"Sc 3d": {"electrons_per_atom": 1.9, "centre_eV": -2.27, "lower_mark_eV": -5.7, "upper_mark_eV": -0.3}, "Co 3d": {"electrons_per_atom": 7.8, "centre_eV": -2.05, "lower_mark_eV": -3.2, "upper_mark_eV": -1.1}, "Au 5d": {"electrons_per_atom": 9.6, "centre_eV": -5.25, "lower_mark_eV": -6.0, "upper_mark_eV": -4.1}}, "states_at_the_fermi_level_per_eV_per_atom": 0.59, "mean_states_per_eV_per_atom_in_ranges_from_the_fermi_level": {"−1.5 to 0 eV": 0.69, "−0.3 to 0 eV": 0.59, "0 to 0.3 eV": 0.63, "0 to 1.5 eV": 0.98}, "shares_at_the_fermi_level_percent": {"Sc 3d": 58, "Au 5d": 6, "Co 3d": 4, "the rest": 31}, "states_at_the_fermi_level_per_eV_per_atom_of_its_element": {"Sc 3d": 0.68, "Co 3d": 0.25, "Au 5d": 0.095}}, "structure": {"cell": {"a": 3.326, "c": 16.881}, "sites": [["Sc", "1a", 0, 0, 0], ["Sc", "2g", 0, 0, 0.2053], ["Sc", "2g", 0, 0, 0.4106], ["Co", "1d", 0.5, 0.5, 0.5], ["Au", "2h", 0.5, 0.5, 0.1027], ["Au", "2h", 0.5, 0.5, 0.3079]], "relaxed_in": "r²SCAN", "starting_structure": "a calculated one from the Alexandria database"}, "ground_state": {"method": "r²SCAN", "program": "our DFT code", "energy_above_hull_meV_per_atom": 11, "magnetic_order": "antiferromagnetic"}, "notes_on_the_results": {"notes": ["Within 1.5 eV of the Fermi level the density of states, per eV and atom and averaged over about 0.1 eV, is highest (1.35) at the upper end of that range. Within 1.5 eV of the Fermi level it is lowest (0.51) at −0.85 eV."]}, "run_times": {"this_property": ["Our DFT code, r²SCAN single point with density of states (20 atoms, 363 k-points, 1,200-point k-mesh for the density of states, spin-polarised): 2.7 min on 16 vCPUs (AMD EPYC)."]}}